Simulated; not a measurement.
{"formula": "Bi2Mo3O12", "space_group": "C2/c", "property": "dielectric response", "method": {"name": "r²SCAN perturbation theory, at 0 K", "program": "dft", "known_error": "In our tests of r²SCAN on salts of Pb or Bi, without spin–orbit coupling, the static permittivity was typically 17% from the measured one and up to 68% (12 crystals), and no electronic permittivity under 10 was compared with a measurement."}, "notes": ["The indices and the reflectance, at normal incidence, hold well below the gap and above the vibrations, and the polarisability is by Clausius and Mossotti's relation. A single permittivity is a mean over directions, and the single index and the reflectance follow from the mean electronic permittivity. The principal indices are listed lowest first, and the birefringence is their spread.", "Tensors have x along a and y in the plane of a and b, and a Born tensor is that of the atom at its site's listed position, with a row for each direction of the field. An element's sites are numbered in the structure's order.", "The listed frequencies are harmonic, at Γ and transverse, with each degenerate set given once. Stability away from Γ wasn't calculated.", "The remaining notes are on the crystal's structure and ground state.", "With spin–orbit coupling a gap in r²SCAN is usually too narrow, so it needn't be nearer the real one than the gap without."], "caution": "Some of these results are doubtful; see the notes after them.", "structure": {"cell": {"a": 7.685, "b": 11.733, "c": 11.493, "beta": 108.81}, "sites": [["Bi", "8f", 0.1665, 0.1153, 0.093], ["Mo", "4e", 0, 0.8757, 0.25], ["Mo", "8f", 0.1449, 0.393, 0.5524], ["O", "8f", 0.0579, 0.4614, 0.9211], ["O", "8f", 0.0573, 0.2902, 0.4428], ["O", "8f", 0.1166, 0.2038, 0.8848], ["O", "8f", 0.1375, 0.0455, 0.4619], ["O", "8f", 0.1709, 0.0386, 0.7218], ["O", "8f", 0.2305, 0.3208, 0.6929]], "relaxed_in": "r²SCAN", "starting_structure": "a guess, made by putting other elements into another crystal's structure, and relaxing or resizing it with learned potentials"}, "values": {"static_permittivity": 28.2, "electronic_permittivity": 4.99, "ionic_permittivity": 23.2, "refractive_index": 2.23, "principal_refractive_indices": [2.161, 2.239, 2.3], "birefringence": 0.139, "reflectance_below_the_gap": 0.146, "electronic_polarisability_Å3_per_formula_unit": 33.4, "static_permittivity_tensor": [[32.9, 0, -0.8], [0, 21.9, 0], [-0.8, 0, 29.7]], "electronic_permittivity_tensor": [[5.28, 0, 0.06], [0, 4.67, 0], [0.06, 0, 5.03]], "born_charges_e": [{"site": "Bi", "mean": 5.65, "tensor": [[5.81, 0.43, -0.34], [0.17, 5.28, -0.21], [0.12, -0.02, 5.86]]}, {"site": "Mo1", "mean": 4.94, "tensor": [[4.29, 0, 0.73], [0, 4.92, 0], [-0.32, 0, 5.61]]}, {"site": "Mo2", "mean": 5.44, "tensor": [[6.54, -0.05, 0.3], [0.18, 4.74, 0], [0.19, -1.01, 5.05]]}, {"site": "O1", "mean": -2.44, "tensor": [[-4.52, -0.61, 0.43], [-0.61, -1.75, -0.62], [-0.24, -0.85, -1.05]]}, {"site": "O2", "mean": -1.74, "tensor": [[-0.99, -0.57, -0.48], [-0.7, -2.73, -1.42], [-0.36, -1.15, -1.49]]}, {"site": "O3", "mean": -2.43, "tensor": [[-1.15, -0.74, -0.48], [-0.67, -2.32, -0.96], [-0.49, -0.99, -3.84]]}, {"site": "O4", "mean": -2.79, "tensor": [[-4.87, -0.81, -0.01], [-0.78, -2.16, 0.59], [0.17, 0.67, -1.34]]}, {"site": "O5", "mean": -2.0, "tensor": [[-2.13, 1.55, 0.5], [1.47, -2.38, -0.71], [0.8, -1.0, -1.49]]}, {"site": "O6", "mean": -2.16, "tensor": [[-0.84, -0.13, -0.3], [-0.13, -1.14, 0.56], [-0.05, 0.76, -4.49]]}], "infrared_active_frequencies_cm-1": [36, 41, 66, 74, 86, 91, 96, 96, 101, 109, 131, 134, 154, 160, 166, 180, 189, 212, 219, 240, 244, 276, 289, 306, 317, 317, 339, 343, 351, 360, 365, 378, 388, 394, 441, 453, 570, 571, 703, 720, 752, 778, 816, 827, 868, 898, 926, 936], "permittivity_that_each_adds": [0.0, 1.43, 0.47, 2.2, 2.2, 4.49, 1.85, 0.02, 1.45, 1.63, 0.31, 1.97, 0.07, 0.46, 0.0, 0.35, 0.17, 0.07, 0.08, 0.04, 0.07, 0.35, 0.23, 0.03, 0.39, 0.02, 0.05, 0.16, 0.05, 0.0, 0.02, 0.04, 0.06, 0.01, 0.12, 0.12, 0.02, 1.06, 0.16, 0.19, 0.23, 0.18, 0.11, 0.18, 0.01, 0.01, 0.01, 0.05], "other_optical_frequencies_cm-1": [45, 66, 70, 70, 77, 84, 90, 95, 96, 107, 118, 139, 141, 156, 170, 182, 183, 192, 201, 212, 217, 220, 248, 249, 287, 295, 320, 324, 329, 340, 342, 372, 372, 387, 388, 390, 394, 488, 492, 651, 655, 694, 706, 761, 767, 806, 829, 902, 906, 928, 929], "highest_polar_longitudinal_frequency_cm-1": 964}, "measured": ["Measured on Bi2Mo3O12 (P21/c): static permittivity 19 (ceramic, at microwave frequency)."], "ground_state": {"method": "r²SCAN", "program": "dft", "energy_above_hull_meV_per_atom": 0, "magnetic_order": "none"}, "notes_on_the_results": {"notes": ["The k-mesh may be coarse for the vibrations. It wasn't refined further, since a small error in their forces would change the static permittivity by under 4%.", "Of the 23.2 that the ions add to the mean permittivity, 4.49 comes from the vibration at 91 cm⁻¹ (kinetic energy 42% Bi, 35% Mo and 22% O), 2.20 from that at 86 cm⁻¹ (38% Mo, 36% Bi and 26% O) and 2.20 from that at 74 cm⁻¹ (61% Bi, 23% Mo and 16% O). The lowest vibration that adds 0.1 or more is at 41 cm⁻¹ (68% Bi, 16% Mo and 16% O), and adds 1.43. The polar vibrations' mean frequency, weighted by what each adds and taken over inverse squares, is 90 cm⁻¹.", "The lowest optical vibration's kinetic energy is 40% Bi, 35% Mo and 25% O, and the highest one's 87% O and 13% Mo.", "The structure's symmetry forbids piezoelectricity.", "The remaining notes are on the crystal's structure and ground state.", "The ground state's band edges weren't searched for again with spin–orbit coupling, so its gap with that may be too wide.", "Without spin–orbit coupling, a wide gap in r²SCAN of an oxide of Bi is typically within about 10% of the measured edge of absorption."]}, "run_times": {"this_property": ["r²SCAN DFPT Γ-point phonons, permittivity and Born charges with their ground state (34 atoms, 30 k-points, further k-points of its own for the field's response): 3.7 min on 16 vCPUs (Intel Xeon)."]}}